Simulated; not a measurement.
{"formula": "MgPt2Si2", "space_group": "C2/m", "property": "optical response and colour of a metal", "method": {"name": "r²SCAN", "program": "dft", "known_error": "In our tests on 21 metals, its reflectance near 633 nm missed the measured one by 4 percentage points in the median, but by 19 to 28 in copper, TiN and AuAl₂, and in an earlier test by 38 in VN."}, "notes": ["The spectrum is that of independent particles, without local fields or spin–orbit coupling. The free electrons' damping isn't calculated, but taken as 0.1 eV. The transitions between bands are smeared by 0.1 eV, and their lifetimes, which would smooth peaks and dips, are left out.", "A reflectance is a flat surface's at normal incidence, and the colour is that of its mirror reflection in daylight. They and ε are means over polarisations. The film is free-standing and has that mean ε, and the sunlight is AM1.5G. The sphere is far smaller than the wavelength, and a value for a range is a mean over photon energy.", "The lowest plasmon is taken as the first energy at which ε₁ rises through zero with an ε₂ under 2, or under 5 if that zero is sharp. The strongest peak of energy loss can lie far higher. Over 8 eV ε₁ often grazes zero, so the plasmon can be many eV wide, and another zero could have counted. Its energy hasn't been tested against measurement."], "structure": {"cell": {"a": 5.49, "b": 6.85, "c": 4.81, "beta": 114.37}, "sites": [["Mg", "2a", 0, 0, 0], ["Pt", "4h", 0, 0.2088, 0.5], ["Si", "4i", 0.3946, 0, 0.7254]], "relaxed_in": "r²SCAN", "starting_structure": "a calculated one from the Alexandria database"}, "values": {"unscreened_plasma_energy_of_free_electrons_eV": 4.58, "least_unscreened_plasma_energy_over_polarisations_eV": 3.95, "polarisation_of_plasmon_and_onset": "in the direction in which the crystal conducts best", "lowest_plasmon_eV": 17.67, "interband_onset_eV": null, "reflectance_percent": {"450 nm": 43, "550 nm": 47, "633 nm": 48, "650 nm": 49}, "permittivity_at_633_nm": {"ε1": 4.1, "ε2": 15}, "interband_ε2": {"0.5 eV": 17, "0.75 eV": 14, "1 eV": 17, "1.25 eV": 19, "1.5 eV": 19, "2 eV": 15, "3 eV": 13, "5 eV": 8.5}, "colour_CIELAB": {"L*": 74, "a*": 0, "b*": 4, "C*": 4}, "sunlight_absorbed_by_an_opaque_piece_percent": 49, "daylight_through_a_10_nm_film_percent": 29, "width_of_hyperbolic_range_eV": 0.0, "absorption_of_a_small_sphere_in_water_um2_per_um3": {"400 to 700 nm": 15, "700 to 1350 nm": 6.1}, "mean_interband_ε2_from_800_to_2500_nm": 17}, "ground_state": {"method": "r²SCAN", "program": "dft", "energy_above_hull_meV_per_atom": 43, "magnetic_order": "none"}, "notes_on_the_results": {"notes": ["The free electrons' plasma energy is 4.58 eV (5.3 at 37° from c, 4.4 along b and 3.9 at 13° from a). The plasmon is given for light polarised in the direction in which the crystal conducts best. That polarisation's ε₁ first rises through zero at 3.31 eV, but with an ε₂ of 7.1 that is too damped to count as a plasmon. The lowest zero that is sharp, or has little loss, is the plasmon at 17.67 eV.", "Up to 8 eV, the mean ε₂ of the transitions between bands has a local peak of 20 at 1.4 eV. For light polarised in the direction in which the crystal conducts best, the ε₂ of the transitions between bands is already over 1 at 0.3 eV, the lowest energy that is looked at, so no onset is given. A clear window, in which it stays under 1 just above the plasmon, is looked for only where the plasmon lies under 5 eV.", "At 633 nm, by axis, ε is −3.9 + 13i nearly perpendicular to the ab plane, 4.8 + 20i along b and 11 + 13i at 4° from a. Depending on the polarisation, the reflectance runs from 41 to 54%, a contrast of 13 points.", "The absorption of a small sphere of it in water has no strong, clear peak between 0.5 and 5 eV, but rises to 57 μm² per μm³ by 5 eV. The sphere's plasmon needs ε₁ near −3.5 and a small ε₂.", "From 4.28 eV to 8 eV, the highest that is looked at, ε₁ is negative for one polarisation and positive for another, and that is the widest of several such stretches. But to count as hyperbolic it has to be larger in size than ε₂ in both, and no such range is 0.05 eV wide. Within that stretch it comes nearest at 4.48 eV, where ε is −3.7 + 16i along b and 1.9 + 7.7i nearly perpendicular to the ab plane."]}, "run_times": {"this_property": ["r²SCAN single point with independent-particle optics (5 atoms, 768 k-points, 64 bands, k·p interpolation between the k-points): 76 s on 4 vCPUs (AMD EPYC)."]}}